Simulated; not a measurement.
{"formula": "K4Cu3Cl10", "space_group": "I4/mmm", "property": "relaxed structure and formation energy", "method": {"name": "r²SCAN+U (U = 3 eV on Cu)", "program": "dft", "known_error": "On oxides, oxysalts and halides of mono- and divalent Cu in our tests, each left out of the fit of its elements' energies, it missed measured formation enthalpies by 0.02 eV per atom on average. Its competing phases and elements may have used any of our builds. Put on one zero, their energies agreed within 0.13 meV per atom in nine of ten, but about one magnetic run in fifty ended in another state."}, "notes": ["A learned potential took the relaxation's first steps, and DFT finished it. No distortion of lower symmetry was looked for, except any that an order of spins or orbitals brings, so the crystal may be unstable against one.", "The hull is built from a list of measured and predicted phases of these elements, in the same method. Most of those were relaxed by a learned potential and then loosely by DFT, which in a few left the potential's cell as it was.", "The energies of the metals with a U, and of O₂, F₂ and Cl₂, each have a shift that is fitted to measured formation enthalpies.", "The states at the Fermi level are averaged over about 0.1 eV.", "A label such as K1 counts that element's sites, in the structure's order.", "The formation energy is relative to bcc K, Cu's fitted energy and Cl₂'s fitted energy.", "Our list of phases has no other structure of this formula, so none was compared.", "r²SCAN+U can choose the wrong magnetic order, or give one to a crystal that really has none."], "caution": "Some of these results are doubtful; see the notes after them.", "values": {"formation_energy_eV_per_atom": -1.413, "energy_above_hull_meV_per_atom": 49, "band_gap_eV": 0.0, "states_at_fermi_level_per_eV_per_atom": 0.15, "unenhanced_sommerfeld_coefficient_mJ_per_K2_per_mol_of_atoms": 0.36, "density_g_per_cm3": 2.88, "volume_Å3_per_atom": 23.83, "magnetic_order": "antiferromagnetic", "kind_of_order_is_decided_in_this_method": false, "net_moment_μB_per_formula_unit": 0.0, "dimensions_of_bonding": 3, "is_polar": false, "nearest_neighbours_Å": {"Cu–Cl": 2.33, "K–Cl": 3.15}, "neighbours": {"K1": "9 Cl (1 at 3.15, 4 at 3.19 and 4 at 3.45 Å)", "K2": "12 Cl (4 at 3.39, 4 at 3.42 and 4 at 3.44 Å) [KCl₁₂ cuboctahedron]", "Cu1": "6 Cl (4 at 2.43 and 2 at 2.51 Å) [CuCl₆ octahedron]", "Cu2": "6 Cl (1 at 2.33, 1 at 2.34 and 4 at 2.43 Å) [CuCl₆ octahedron]", "Cl1, Cl2 and Cl4": "2 Cu at 2.33 to 2.51 Å (177 to 180° apart) and 4 K at 3.19 to 3.44 Å", "Cl3": "1 Cu at 2.34 Å and 5 K (1 at 3.15 and 4 at 3.45 Å)"}, "shortest_distances_of_other_pairs_Å": {"K–Cu": 3.98}, "lowest_mixture_of_other_formulas": [{"formula": "KCuCl3", "space_group": "P2_1/c", "share_of_atoms": 0.882, "formation_energy_eV_per_atom": -1.361, "structure_is_from": "the Materials Project"}, {"formula": "KCl", "space_group": "Fm-3m", "share_of_atoms": 0.118, "formation_energy_eV_per_atom": -2.226, "structure_is_from": "the Materials Project"}], "energy_above_that_mixture_meV_per_atom": 49}, "structure": {"cell": {"a": 4.858, "c": 34.321}, "sites": [["K", "4e", 0, 0, 0.3007], ["K", "4e", 0, 0, 0.431], ["Cu", "2a", 0, 0, 0], ["Cu", "4e", 0, 0, 0.1409], ["Cl", "4c", 0, 0.5, 0], ["Cl", "4e", 0, 0, 0.0732], ["Cl", "4e", 0, 0, 0.209], ["Cl", "8g", 0, 0.5, 0.1391]], "relaxed_in": "r²SCAN+U (U = 3 eV on Cu)", "before_relaxation": {"source": "a calculated one from the Alexandria database", "space_group": "I4/mmm", "cell": {"a": 4.851, "c": 35.02}, "sites": [["K", "4e", 0, 0, 0.2997], ["K", "4e", 0, 0, 0.4319], ["Cu", "2a", 0, 0, 0], ["Cu", "4e", 0, 0, 0.1396], ["Cl", "4c", 0, 0.5, 0], ["Cl", "4e", 0, 0, 0.0686], ["Cl", "4e", 0, 0, 0.2089], ["Cl", "8g", 0, 0.5, 0.137]]}}, "notes_on_the_results": {"notes": ["Through its 6 Cl, Cu1 shares corners with 6 Cu (Cu–Cl–Cu 180°). Through its 6 Cl, Cu2 shares corners with 5 Cu (Cu–Cl–Cu 177 to 180°). That count leaves out K.", "The magnetic order is undecided, since the lowest states are too close to rank with confidence.", "In its magnetic order, a distortion strains the crystal by up to 0.9%, which is averaged out in the structure that is given. Before that averaging, Cu1 has 6 Cl (2 at 2.41, 2 at 2.45 and 2 at 2.51 Å); Cu2 has 6 Cl at 2.33 to 2.45 Å.", "Occupations of the d shells' natural orbitals, out of 1 for each spin, with U = 3 eV on Cu: Cu1, majority 1.00 × 3, 0.97, 0.96 and minority 1.00 × 3, 0.92, 0.77; Cu2, majority 1.00 × 3, 0.99, 0.97 and minority 1.00 × 3, 0.94, 0.58.", "The electrons with a U may settle in several states, and this is the lowest that a search found in this cell.", "Its electrons could fill whole bands, but these overlap the next by at least 0.94 eV.", "The crystal comes out as a metal with its U, which suits insulators: a U favours moments, and an order of charges or orbitals that would open a gap can be missed."]}, "run_times": {"relaxation_and_ground_state": ["The learned potential PET-MAD, first guess at the structure, which DFT may not use (17 atoms): 12 s on 4 vCPUs (AMD EPYC).", "r²SCAN+U single point, 8 runs (17 atoms): from 16 s (81 k-points, light settings) to 41 s (100 k-points, spin-polarised, light settings) on 4 vCPUs, summing to 3.8 min.", "r²SCAN+U single point, 13 runs (spin-polarised): from 7 s (34 atoms, 10 k-points, light settings) to 99 s (17 atoms, 200 k-points) on 16 vCPUs, summing to 8.9 min.", "r²SCAN+U search for the lowest filling of the orbitals, 2 runs (spin-polarised, light settings): 26 s (34 atoms, 6 k-points) and 4.3 min (17 atoms, 9 k-points) on 4 vCPUs.", "r²SCAN+U relaxation, 4 runs (spin-polarised): from 28 s (17 atoms, 128 k-points, 10 steps) to 11 min (34 atoms, 100 k-points, 7 steps) on 16 vCPUs, summing to 13 min.", "r²SCAN+U single point with band energies (34 atoms, 100 k-points, bands at 122 k-points, spin-polarised): 4.8 min on 16 vCPUs (Intel Xeon).", "Together these used 7.7 vCPU-hours."]}}